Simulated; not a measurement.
{"formula": "Ta4GeB2As", "space_group": "P-6m2", "property": "plasma frequency and Fermi velocity", "method": {"name": "r²SCAN", "program": "The DFT code and BoltzTraP2 26.3.1", "known_error": "In our tests on 28 metals, its plasma frequencies missed the measured ones by 13% in the median and were mostly too high, most of all in the magnets Fe and FeSn, at 1.7 and 2.6 times the measured."}, "notes": ["BoltzTraP2 interpolated the bands from 400 irreducible k-points. The sums over the Fermi surface are at 300 K, without spin–orbit coupling. The plasma frequency is Drude's, unscreened. All electrons are taken to have one mean free path λ, which isn't calculated. Correlations that make electrons heavier are left out."], "values": {"plasma_frequency_eV": 3.79, "rms_fermi_velocity_1e5_m_per_s": 4.4, "resistivity_times_mean_free_path_1e-16_ohm_m2": 17.3, "lowest_plasma_frequency_eV": 2.93, "highest_plasma_frequency_eV": 5.1, "resistivity_times_mean_free_path_along_best_axis_1e-16_ohm_m2": 10.4, "resistivity_times_mean_free_path_along_worst_axis_1e-16_ohm_m2": 25.9}, "structure": {"cell": {"a": 3.327, "c": 12.257}, "sites": [["Ta", "2g", 0, 0, 0.3525], ["Ta", "2h", "1/3", "2/3", 0.1559], ["Ge", "1a", 0, 0, 0], ["B", "2i", "2/3", "1/3", 0.2532], ["As", "1d", "1/3", "2/3", 0.5]], "relaxed_in": "r²SCAN", "starting_structure": "a calculated one from the Open Quantum Materials Database"}, "ground_state": {"method": "r²SCAN", "program": "dft", "energy_above_hull_meV_per_atom": 41, "magnetic_order": "none"}, "notes_on_the_results": {"notes": ["The plasma frequency is 2.93 eV in the ab plane and 5.10 along c, with a root mean square of 3.79. On their own k-mesh, these sums have 0.42 states per eV and atom at the Fermi level.", "The resistivity times λ is 25.9 × 10⁻¹⁶ Ω m² in the ab plane and 10.4 along c, with a harmonic mean of 17.3."]}, "run_times": {"this_property": ["r²SCAN single point with band energies, 2 runs (8 atoms, 576 k-points): 19 s (bands at 72 k-points) and 28 s (bands at 176 k-points) on 4 vCPUs (AMD EPYC).", "r²SCAN single point with band energies, 3 runs (8 atoms, 576 k-points): from 10 s (bands at 400 k-points) to 18 s (bands at 320 k-points) on 16 vCPUs (AMD EPYC), summing to 44 s.", "BoltzTraP2, band interpolation and Boltzmann transport, 3 runs (8 atoms, 6 bands): from 6 s (72 irreducible k-points) to 8 s (400 irreducible k-points) on 4 vCPUs (AMD EPYC), summing to 21 s.", "Together these used 16 vCPU-minutes."]}}